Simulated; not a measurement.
{"formula": "BaSbS2F", "space_group": "P4/nmm", "property": "band gap under pressure", "method": {"name": "r²SCAN, from cells of slightly less and more volume with the shape and atoms relaxed, at 0 K", "program": "dft", "known_error": "In our tests of r²SCAN on nine mostly stiff crystals without moments, the gap's dE/d ln V was on average 1.0 eV from the measured one and its dE/dP 7 meV per GPa, though a soft crystal's error per GPa can be many times that."}, "notes": ["The slopes leave out spin–orbit coupling, which can change them."], "caution": "Some of these results are doubtful; see the notes after them.", "structure": {"origin_choice": 2, "cell": {"a": 4.101, "c": 14.302}, "sites": [["Ba", "2c", 0.25, 0.25, 0.1139], ["Sb", "2c", 0.25, 0.25, 0.6275], ["S", "2c", 0.25, 0.25, 0.3847], ["S", "2c", 0.25, 0.25, 0.7934], ["F", "2a", 0.75, 0.25, 0]], "relaxed_in": "r²SCAN", "starting_structure": "a calculated one from the Open Quantum Materials Database"}, "values": {"gap_slope_with_pressure_meV_per_GPa": null, "gap_slope_with_log_volume_eV": 1.67, "least_direct_gap_slope_with_log_volume_eV": 1.68, "hydrostatic_bulk_modulus_GPa": null}, "ground_state": {"method": "r²SCAN", "program": "dft", "energy_above_hull_meV_per_atom": 96, "band_gap_eV": 0.47, "band_gap_with_spin_orbit_eV": 0.39, "magnetic_order": "none"}, "notes_on_the_results": {"notes": ["With 2% less and more volume (steps of 0.02 in ln V), and the shape and atoms relaxed, the pressure changes by +1.03 and −0.87 GPa, which is a bulk modulus of 47.5 GPa. Each 1% of volume changes a by 0.24% and c by 0.51%. Since layers, chains and molecules are too easily squeezed without dispersion forces, that modulus can't be trusted, and nor can a slope per GPa, so neither counts as a result.", "The r²SCAN gap changes by −30 meV when squeezed and by +37 meV when stretched, so dE/d ln V is 1.67 eV and dE/dP is −35.2 meV per GPa.", "The gap stays direct, so the least direct gap has nearly the same slope.", "A small strain leads to a lower energy, so the structure may be unstable, and these results are for it with its symmetry kept.", "The remaining notes are on the crystal's structure and ground state.", "The crystal lies 96 meV per atom above another structure of this formula, one built by analogy with a form of BaSbSe₂F, in space group P-1.", "In r²SCAN, a gap as narrow as this crystal's is often half the real one, or less."]}, "run_times": {"this_property": ["r²SCAN relaxation in a fixed cell, 5 runs (10 atoms, 243 k-points): from 7 s to 16 s (both of those: 5 steps) on 16 vCPUs, summing to 55 s.", "r²SCAN single point with band energies, 3 runs (10 atoms, 128 k-points, bands at 33 k-points): 23 s each on 4 vCPUs (Intel Xeon), summing to 69 s.", "Together these used 19 vCPU-minutes."]}}